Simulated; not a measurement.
{"formula": "BiFeO3", "space_group": "R3c", "property": "effective masses", "method": {"name": "r²SCAN+U without spin–orbit coupling or phonons, as the bare bands' conductivity masses, averaged over each edge's carriers at 300 K", "program": "The DFT code and BoltzTraP2 26.3.1", "known_error": "We have no test on magnets or on bands as narrow as its electrons', whose masses depend strongly on the functional and the U, and whose real carriers often hop as small polarons."}, "notes": ["A carrier's mass is the harmonic mean over directions.", "The distance to the next band is the least at one k-point, among the states within 0.1 eV of the edge.", "Spin–orbit coupling on its heavy atoms can change the masses markedly.", "The moments are held in their order, which a real crystal may have lost at 300 K. Another order, even of nearly the same energy, can halve or double a heavy mass.", "These masses can depend strongly on the U, and with the same U two codes differed by a quarter in one of our tests. Real carriers in such a crystal may hop as small polarons, which are left out.", "Coordinates of k are in the reciprocal axes of the conventional cell.", "The remaining notes are on the crystal's structure and ground state.", "In our tests on oxides, the gap in r²SCAN with a U missed measured ones by 0.5 eV on average, and was about as often too wide as too narrow.", "r²SCAN+U can choose the wrong magnetic order, or give one to a crystal that really has none."], "values": {"electron_mass_mₑ": 5.0, "electron_masses_by_direction_mₑ": {"in the ab plane": 5.3, "along c": 4.4}, "electron_density_of_states_mass_mₑ": 3.9, "effective_density_of_conduction_states_at_300_K_per_cm3": 1.9e+20, "conduction_bottom_at": "zone-boundary point k = (0, 0, 1.5)", "distance_to_the_next_conduction_band_of_its_spin_eV": 0.09, "hole_mass_mₑ": 1.8, "hole_masses_by_direction_mₑ": {"in the ab plane": 1.4, "along c": 3.4}, "hole_density_of_states_mass_mₑ": 6.8, "effective_density_of_valence_states_at_300_K_per_cm3": 4.4e+20, "valence_top_at": "near k = (0.14, 0.17, 0.75)", "distance_to_the_next_valence_band_of_its_spin_eV": 0.08}, "structure": {"cell": {"a": 5.586, "c": 13.906}, "sites": [["Bi", "6a", 0, 0, 0], ["Fe", "6a", 0, 0, 0.2207], ["O", "18b", 0.1094, 0.352, 0.2854]], "relaxed_in": "r²SCAN+U (U = 2.5 eV on Fe)", "starting_structure": "a measured one from the Crystallography Open Database"}, "ground_state": {"method": "r²SCAN+U", "program": "dft", "energy_above_hull_meV_per_atom": 4, "magnetic_order": "antiferromagnetic"}, "notes_on_the_results": {"notes": ["The valence band comes within 0.02 eV of its top at a point near k = (0.14, 0.17, 0.75) too."]}, "run_times": {"this_property": ["r²SCAN+U single point with band energies, 6 runs (10 atoms, 7×7×7 k-mesh, spin-polarised): from 11 s (bands at 1 k-point) to 58 s (bands at 320 k-points) on 16 vCPUs (AMD EPYC), summing to 3.9 min.", "BoltzTraP2, band interpolation and Boltzmann transport (10 atoms, 14 bands, 581 irreducible k-points): 20 s on 4 vCPUs (AMD EPYC).", "Together these used 64 vCPU-minutes."]}}